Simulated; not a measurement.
{"material": "AlN with Ca on 16.7% of the cation sites and Ti on 16.7% of the cation sites, as a (0001) film at +1% biaxial strain", "wanted": "its permittivity, stiffness and piezoelectric constants", "series": ["AlN with 8 X on cation sites and 8 Ti on cation sites, in a cell of 48 formula units, as a film at +1% strain: the element X changes", "AlN with n Ca on cation sites and n Ti on cation sites, in a cell of 48 formula units, as a film at +1% strain: the number n changes", "AlN with 8 Ca on cation sites and 8 Ti on cation sites, in a cell of 48 formula units, as a film: the strain changes", "AlN with 8 Ca on cation sites and 8 X on cation sites, in a cell of 48 formula units, as a film at +1% strain: the element X changes"], "method": "Plane-wave PAW DFT in our DFT code, at 0 K, in a neutral periodic cell of 48 formula units, Al32Ca8Ti8N48, with a smooth cutoff centred at 570 eV (510 in HSE06). Structures were searched with the learned potential PET-MAD, and relaxed on the forces of r²SCAN+rVV10. The cations are in one fixed quasi-random arrangement. The film is a bulk cell with no surfaces, whose plane is held at this strain from the same composition's stress-free wurtzite phase (positive is tensile). Its height is free. Values in r²SCAN, PBEsol and LDA are each relaxed again in that functional, on its own lattice. Gaps are between the last filled and the first empty level on four k-points that include Γ, after a search for lower electronic states, and HSE06's are on the r²SCAN+rVV10 structures. Optical permittivities and Born charges are by perturbation theory, on k-points that our DFT code refines. The ions' harmonic response, the stiffness and the Berry phases are by finite differences on the k-point (¼, ¼, ¼).", "definitions": "Permittivities are relative and at fixed strain, stiffnesses are at fixed field, and piezoelectric constants are the proper ones. All are those of one domain, with no part from moving walls, hopping defects or a change of phase. Axis 3 is c, from a cation to the anion that it bonds along c, and the tensors are averaged about it. d33f = e33/C33 and e31f = e31 − e33·C13/C33 are a clamped film's, kt² = e33²/(e33² + ε₀·ε33·C33), and the sound speed is the longitudinal one at open circuit. Stiffnesses are the slopes of the stress in the strained state, and C13 is that of σ3. The effective polar frequency is that at which one vibration with all the Born charges' strength would give the ions' part of the permittivity. The shifts are means along axis 3, for a field or a strain along it, and linearity is tested only there. Coordinations are Hoppe's effective ones.", "known_errors": ["Mean errors of r²SCAN+rVV10 against measurements at room temperature, with marks that were set beforehand: undoped wurtzites' stiffness, 5% on 15 values (mark 10%); undoped wurtzites' piezoelectric constants, 17% on 6 values (mark 20%); undoped wurtzites' static permittivity, 8% on 5 values (mark 15%); AlScN's stiffness, 5% on 14 values (mark 10%) and 8% on 6 changes with doping (mark 50%); AlScN's piezoelectric constants e, 10% on 11 values (mark 20%) and 22% on 2 changes with doping (mark 50%); AlScN's piezoelectric constants d, 13% on 7 values (mark 30%); d33 in wurtzite alloys other than AlScN, 57% on 4 values (mark 30%), which misses; their gain in d33, 37% on 6 changes with doping (mark 50%); AlN alloys' coupling, 36% on 7 values (mark 30%) and 65% on 2 changes with doping (mark 50%), which misses; AlN alloys' sound speed, 6% on 5 values (mark 7%) and 20% on 3 changes with doping (mark 50%); AlN alloys' static permittivity, 19% on 8 values (mark 20%); wurtzites' optical permittivity, 12% on 11 values (mark 10%) and 37% on 5 changes with doping (mark 50%), which misses.", "For AlN and its alloys alone, the sizes were off by these amounts: static permittivity −35 to +15% (9 values); constants e −13 to +24% (14 values); constants d −22 to +28% (9 values); coupling −4 to +94% (7 values); stiffness −16 to +14% (19 values); optical permittivity −6 to −3% (3 values).", "Most alloys' measured values are films' or resonators', and laboratories differ by up to about half, so that error may not all be the method's. Strained films, GaN's piezoelectric constants and hosts other than AlN, GaN and ZnO weren't checked against measurements.", "Against denser k-meshes, in three alloys, the semilocal permittivities, stiffnesses and e33 moved by 0.2% at most, and the shears' e by under 2%.", "In 8 polar cells VASP, along our DFT code's patterns of shifts, differed on average by 12.6% in the ions' part of ε33, 1.2% in e33 and 0.3% in C33.", "In 12 nitride alloys, the standard deviation between two or three quasi-random arrangements was 0 to 8% in e33, 1 to 12% in d33f and 0 to 5% in ε33."], "phases": {"wurtzite": {"static_permittivity_33": {"r²SCAN+rVV10": 12.86, "r²SCAN": 13.09, "PBEsol": 13.82, "LDA": 13.44}, "static_permittivity_11": {"r²SCAN+rVV10": 10.35, "r²SCAN": 10.4, "PBEsol": 11.02, "LDA": 10.8}, "optical_permittivity_33": {"r²SCAN+rVV10": 5.38, "r²SCAN": 5.35, "PBEsol": 5.94, "LDA": 5.89}, "optical_permittivity_11": {"r²SCAN+rVV10": 5.19, "r²SCAN": 5.16, "PBEsol": 5.68, "LDA": 5.64}, "e33_C_per_m2": {"r²SCAN+rVV10": 1.7, "r²SCAN": 1.59, "PBEsol": 1.85, "LDA": 1.99}, "e31_C_per_m2": {"r²SCAN+rVV10": -0.51, "r²SCAN": -0.49, "PBEsol": -0.54, "LDA": -0.57}, "e15_C_per_m2": {"r²SCAN+rVV10": -0.23, "r²SCAN": -0.21, "PBEsol": -0.24, "LDA": -0.26}, "d33f_pm_per_V": {"r²SCAN+rVV10": 7.57, "r²SCAN": 7.07, "PBEsol": 9.12, "LDA": 9.5}, "e31f_C_per_m2": {"r²SCAN+rVV10": -1.35, "r²SCAN": -1.26, "PBEsol": -1.55, "LDA": -1.7}, "thickness_coupling_kt2_percent": {"r²SCAN+rVV10": 10.1, "r²SCAN": 8.8, "PBEsol": 12.1, "LDA": 13.7}, "C33_GPa": {"r²SCAN+rVV10": 224, "r²SCAN": 224, "PBEsol": 203, "LDA": 209}, "C11_GPa": {"r²SCAN+rVV10": 279, "r²SCAN": 277, "PBEsol": 264, "LDA": 278}, "C12_GPa": {"r²SCAN+rVV10": 127, "r²SCAN": 123, "PBEsol": 124, "LDA": 133}, "C13_GPa": {"r²SCAN+rVV10": 111, "r²SCAN": 108, "PBEsol": 110, "LDA": 118}, "C44_GPa": {"r²SCAN+rVV10": 90, "r²SCAN": 90, "PBEsol": 84, "LDA": 88}, "sound_speed_along_c_km_per_s": {"r²SCAN+rVV10": 8.71, "r²SCAN": 8.67, "PBEsol": 8.37, "LDA": 8.48}, "gap_eV": {"r²SCAN+rVV10": 1.61, "r²SCAN": 1.62, "PBEsol": 1.36, "LDA": 1.33, "HSE06": 2.49}, "lattice_constants_A": {"r²SCAN+rVV10": [3.282, 5.049], "r²SCAN": [3.287, 5.062], "PBEsol": [3.287, 5.037], "LDA": [3.261, 4.986]}, "what_explains_them_in_r²SCAN+rVV10": {"c_over_a": 1.538, "mean_u": 0.3918, "least_and_most_buckling_of_a_column_A": [0.14, 0.7], "volume_per_cation_site_A3": 23.55, "density_g_per_cm3": 3.289, "by_element": {"Al": {"coordination": 3.9, "bond_A": 1.91, "bader_charge_e": 2.49, "born_charge_11_33_e": [2.67, 2.79], "shift_against_N_pm_per_MV_per_cm": 0.31, "shift_against_N_pm_per_percent_of_strain": 0.87}, "Ca": {"coordination": 4.1, "bond_A": 2.285, "bader_charge_e": 1.44, "born_charge_11_33_e": [2.19, 2.29], "shift_against_N_pm_per_MV_per_cm": 0.41, "shift_against_N_pm_per_percent_of_strain": 2.11}, "Ti": {"coordination": 3.8, "bond_A": 1.93, "bader_charge_e": 2.02, "born_charge_11_33_e": [3.38, 3.61], "shift_against_N_pm_per_MV_per_cm": 0.34, "shift_against_N_pm_per_percent_of_strain": 1.51}, "N": {"coordination": 3.5, "bond_A": 1.925, "bader_charge_e": -2.23, "born_charge_11_33_e": [-2.71, -2.84]}}, "mean_stress_in_the_plane_GPa": 3.0, "effective_polar_frequency_11_33_per_cm": [567, 491], "ions'_part_of_the_permittivity_33": {"linear": 7.48, "between fields of ±1 MV/cm": 7.49}, "with_the_ions_clamped": {"e33_C_per_m2": -0.54, "C33_GPa": 364}, "ions'_part_of_e33_C_per_m2": {"linear": 2.24, "between strains of ±0.5%": 2.24}}}}, "changes": {"from": "AlN with Ca on 16.7% of the cation sites and Ti on 16.7% of the cation sites, as a (0001) film at 0% biaxial strain", "the wurtzite phase's static permittivity along c": {"r²SCAN+rVV10": 0.18, "r²SCAN": 0.14, "PBEsol": 0.27, "LDA": 0.29, "methods_agree_on_the_sign": "yes"}, "the wurtzite phase's e33, in C/m²": {"r²SCAN+rVV10": 0.21, "r²SCAN": 0.22, "PBEsol": 0.23, "LDA": 0.24, "methods_agree_on_the_sign": "yes"}, "the wurtzite phase's d33 with its plane clamped, in pm/V": {"r²SCAN+rVV10": 1.45, "r²SCAN": 1.4, "PBEsol": 1.84, "LDA": 1.91, "methods_agree_on_the_sign": "yes"}, "the wurtzite phase's thickness coupling kt², in %": {"r²SCAN+rVV10": 2.6, "r²SCAN": 2.4, "PBEsol": 3.2, "LDA": 3.5, "methods_agree_on_the_sign": "yes"}, "the wurtzite phase's C33, in GPa": {"r²SCAN+rVV10": -19, "r²SCAN": -18, "PBEsol": -19, "LDA": -21, "methods_agree_on_the_sign": "yes"}}, "r²SCAN+rVV10_structure_of_the_wurtzite_phase": {"cell_A": [[9.847, 0.0, 0.0], [0.0, 11.37, 0.0], [0.0, 0.0, 10.098]], "fractional_positions": {"Al": "0.9970 0.0061 0.0007; 0.1687 0.2439 0.0036; 0.0026 0.1574 0.2504; 0.9938 0.0044 0.5032; 0.1590 0.2571 0.5043; 0.9974 0.1714 0.7499; 0.1576 0.4172 0.7437; 0.9845 0.6707 0.2603; 0.1583 0.9212 0.2538; 0.9939 0.4990 0.5104; 0.9919 0.6660 0.7411; 0.1538 0.9134 0.7499; 0.3301 0.1622 0.2592; 0.5066 0.4119 0.2594; 0.5069 0.2517 0.4971; 0.3349 0.4998 0.0176; 0.5065 0.7351 0.0033; 0.5111 0.9209 0.2624; 0.5169 0.7513 0.4979; 0.5140 0.9009 0.7473; 0.8381 0.2508 0.9950; 0.6699 0.1619 0.2581; 0.6725 0.0003 0.5045; 0.8355 0.2451 0.5018; 0.6724 0.1712 0.7424; 0.8360 0.4147 0.7457; 0.6633 0.4930 0.0029; 0.8307 0.9228 0.2628; 0.6757 0.4992 0.5012; 0.8300 0.7557 0.5093; 0.6744 0.6628 0.7469; 0.8400 0.9274 0.7460", "Ca": "0.1621 0.4081 0.2394; 0.3388 0.9883 0.9878; 0.3350 0.9943 0.4922; 0.3331 0.1591 0.7331; 0.5066 0.4204 0.7468; 0.3346 0.6925 0.7554; 0.6639 0.0091 0.9876; 0.8245 0.7597 0.9819", "Ti": "0.9970 0.4991 0.9902; 0.1572 0.7462 0.0128; 0.1515 0.7509 0.4921; 0.5017 0.2575 0.0097; 0.3389 0.6706 0.2410; 0.3261 0.4995 0.4983; 0.8321 0.4121 0.2470; 0.6729 0.6661 0.2526", "N": "0.9944 0.9972 0.1935; 0.1651 0.2180 0.1865; 0.9986 0.1670 0.4398; 0.1551 0.4243 0.4594; 0.0056 0.0100 0.6886; 0.1396 0.2639 0.6890; 0.0039 0.1718 0.9420; 0.1694 0.4167 0.9604; 0.9714 0.5172 0.1810; 0.1513 0.7487 0.2081; 0.9844 0.6593 0.4474; 0.1316 0.9055 0.4364; 0.9962 0.5016 0.7004; 0.1308 0.7598 0.6739; 0.0187 0.6532 0.9292; 0.1384 0.8968 0.9439; 0.3353 0.9918 0.2314; 0.5044 0.2476 0.2088; 0.3288 0.1974 0.4446; 0.5105 0.4211 0.4488; 0.3325 0.9546 0.7212; 0.5246 0.2406 0.6739; 0.3409 0.1903 0.9575; 0.4939 0.4214 0.9787; 0.3577 0.5094 0.2100; 0.5103 0.7520 0.1993; 0.3371 0.6753 0.4404; 0.5326 0.9038 0.4424; 0.3070 0.5009 0.6777; 0.5349 0.7480 0.6753; 0.3281 0.6649 0.9951; 0.5153 0.8754 0.9285; 0.6705 0.0027 0.2142; 0.8373 0.2473 0.1896; 0.6746 0.1669 0.4429; 0.8380 0.4124 0.4381; 0.6718 0.0035 0.6958; 0.8373 0.2523 0.6905; 0.6691 0.2023 0.9315; 0.8309 0.4160 0.9420; 0.6683 0.4937 0.1976; 0.8286 0.7570 0.2161; 0.6755 0.6615 0.4395; 0.8360 0.9184 0.4537; 0.7012 0.5108 0.6799; 0.8346 0.7546 0.7016; 0.6434 0.6398 0.9346; 0.8549 0.9402 0.9232"}}, "run_times": ["one phase's search with PET-MAD, and its r²SCAN+rVV10 relaxations in our DFT code, 2 runs (96 atoms): 181 to 259 s each on 8 vCPUs (AMD EPYC).", "one phase's r²SCAN+rVV10 relaxations in our DFT code as a clamped film, with starts and steps from PET-MAD (96 atoms): 154 s on 8 vCPUs (Intel Xeon).", "r²SCAN+rVV10 relaxations and responses to fields and strains, for 1 phase, in our DFT code (96 atoms): 984 s on 16 vCPUs (Intel Xeon 6975P-C).", "the phases relaxed again in r²SCAN, in our DFT code, with steps from PET-MAD (96 atoms): 174 s on 8 vCPUs (Intel Xeon).", "r²SCAN relaxations and responses to fields and strains, for 1 phase, in our DFT code (96 atoms): 455 s on 16 vCPUs (AMD EPYC).", "the phases relaxed again in PBEsol, in our DFT code, with steps from PET-MAD (96 atoms): 74 s on 8 vCPUs (AMD EPYC).", "PBEsol relaxations and responses to fields and strains, for 1 phase, in our DFT code (96 atoms): 368 s on 16 vCPUs (AMD EPYC).", "the phases relaxed again in LDA, in our DFT code, with steps from PET-MAD (96 atoms): 51 s on 8 vCPUs (AMD EPYC).", "LDA relaxations and responses to fields and strains, for 1 phase, in our DFT code (96 atoms): 232 s on 16 vCPUs (AMD EPYC 9R45).", "HSE06 single points in our DFT code, with a search for lower electronic states (96 atoms): 228 s on 16 vCPUs (Intel Xeon)."]}